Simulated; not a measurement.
{"material": "amorphous In₁₀Sb₈Te₈₂", "family": "selector and phase-change alloys", "design": {"base": "Te", "second": "In", "second_percent": 10, "third": "Sb", "third_percent": 8, "fourth": null, "fourth_percent": 0}, "nominal_atomic_percent": {"In": 10.0, "Sb": 8.0, "Te": 82.0}, "method": "One cell of this glass, which learned potentials quenched from the melt and DFT then relaxed. One cell's values scatter about the glass's. The melts were cooled under a load, which was chosen to bring six trial glasses near their measured densities. So fast a quench leaves more disorder than a real glass has, and the composition may really crystallise or unmix. VASP then calculated the cells in r²SCAN+rVV10 at one k-point, without spin. A cell counts as relaxed if no force is over 0.15 eV/Å. A learned potential proposes how the ions follow a strain or a field, and directions in which it slides are pinned. That can leave one cell's modulus a fifth too high. The moduli are Voigt's averages, an upper bound. Neighbours are counted within 0.4 Å of the sum of their covalent radii but not across four-membered rings, and their means are over the atoms. The mean bond length averages each kind of bond's median. The formation energy is from the elements' crystals and molecules, whose runs had their own cutoff and k-meshes, with no correction. The electrons' responses are plain r²SCAN's. The spectrum is of independent electrons on a finer mesh, with the empty bands raised by HSE06's shift. Tauc's line is fitted where α is 100,000 to 400,000 per cm. The index is at 1550 nm, from that spectrum alone. The index leaves out the defects' absorption, below the Tauc gap or under 0.25 eV in r²SCAN. A nearly gapless cell's index can be a fifth from the others'.", "check_against_measurements": {"summary": "Against measurements on chalcogenide films and glasses, this method's mean error, and its root-mean-square error in a change, were: density 3% low and 4% (32 cases, and 1 with no value); Young's modulus 14% low and 20% (32 cases); index 7% high and 11% (18 cases); dielectric constant κ 4% high and 24% (8 cases, and 2 with no value); Tauc gap 22% low and 29% (27 cases). Over amorphous materials of all sorts, they were 1% high and 2% for 50 bond lengths, and 1% high and 13% for 53 coordination numbers. Between like materials the Tauc gap did no better than predicting no change. There were too few cases to judge dielectric constant κ. No formation energy or thermal conductivity was compared.", "properties": {"density": {"bar": "met", "least_change_taken_as_resolved": "10%"}, "Young's modulus": {"bar": "missed, with an error in a change of 20%, against a bar of 13% and 44% for predicting no change", "least_change_taken_as_resolved": "22%"}, "refractive index": {"bar": "missed, with an error in a change of 11%, against a bar of 3.5% and 22% for predicting no change", "least_change_taken_as_resolved": "13%"}, "mean bond length": {"bar": "missed, with an error in a change of 2.7% among films, against a bar of 2% and 22% for predicting no change", "least_change_taken_as_resolved": "4%"}, "mean coordination number": {"bar": "missed, with an error in a change of 13% (15% among films), against a bar of 10% and 69% for predicting no change", "least_change_taken_as_resolved": "17%"}}, "failed": {"Tauc gap, between like materials": "an error in a change of 29%, against a bar of 9% and 24% for predicting no change"}}, "atoms_in_the_cell": {"In": 10, "Sb": 8, "Te": 82}, "density_g_per_cm3": 5.711, "youngs_modulus_gpa": 18.27, "mean_coordination": 2.68, "mean_bond_length_angstrom": 2.866, "formation_energy_ev_per_atom": -0.011, "bulk_modulus_gpa": 15.665, "shear_modulus_gpa": 6.997, "failures": [], "structure_from_the_learned_potential": {"cubic_cell_side_angstrom": 15.104, "positions_angstrom": {"In": [[13.077, 3.939, 11.162], [6.871, 13.726, 2.489], [5.066, 10.123, 14.492], [5.609, 9.877, 3.364], [4.507, 12.749, 9.09], [7.346, 13.91, 11.96], [1.577, 6.156, 8.243], [10.024, 1.571, 11.15], [3.38, 9.358, 11.186], [7.361, 12.758, 6.142]], "Sb": [[8.296, 6.151, 2.978], [2.077, 4.289, 12.586], [1.215, 5.4, 4.45], [10.265, 1.435, 3.961], [2.242, 13.854, 3.136], [13.198, 6.984, 8.158], [10.905, 12.751, 12.234], [14.702, 0.504, 12.611]], "Te": [[4.283, 5.923, 8.98], [13.167, 2.063, 3.678], [0.464, 7.971, 6.424], [8.785, 7.92, 8.59], [11.2, 4.971, 9.15], [15.031, 6.157, 10.555], [8.442, 3.296, 9.509], [1.066, 12.63, 11.377], [7.115, 0.229, 7.185], [14.578, 0.565, 5.874], [4.062, 6.718, 11.965], [9.588, 4.097, 1.468], [1.272, 3.778, 6.754], [15.003, 14.79, 1.768], [0.392, 5.808, 1.423], [10.192, 8.488, 2.124], [3.052, 8.809, 3.166], [4.223, 3.11, 8.645], [5.17, 12.484, 4.362], [5.275, 14.3, 0.292], [4.269, 14.923, 7.368], [3.462, 12.202, 0.338], [9.324, 4.978, 5.45], [8.609, 12.148, 13.699], [7.138, 1.027, 4.034], [10.959, 3.556, 13.149], [12.048, 15.077, 14.285], [11.931, 10.642, 14.031], [5.158, 9.387, 7.151], [12.604, 6.892, 13.84], [1.271, 0.906, 10.328], [13.328, 4.167, 7.349], [7.247, 10.056, 1.133], [9.136, 5.451, 12.139], [12.818, 7.914, 2.638], [13.557, 12.13, 10.317], [7.007, 5.645, 6.838], [1.27, 12.129, 5.214], [12.12, 10.426, 6.594], [9.216, 11.143, 4.806], [7.527, 8.813, 5.168], [11.078, 13.783, 4.27], [3.884, 7.491, 14.794], [5.24, 3.656, 5.743], [14.379, 10.138, 8.257], [1.676, 3.228, 2.606], [7.145, 7.621, 10.859], [1.734, 0.453, 14.724], [1.484, 10.375, 12.97], [6.362, 4.497, 13.739], [14.666, 3.187, 13.562], [9.582, 13.008, 1.843], [10.46, 1.619, 6.855], [13.798, 12.581, 0.293], [4.645, 13.21, 11.825], [9.209, 14.132, 9.855], [11.07, 8.439, 10.379], [13.797, 10.33, 3.712], [5.554, 4.556, 2.965], [7.783, 1.292, 13.089], [12.76, 1.231, 10.25], [3.859, 6.619, 4.742], [12.332, 4.842, 1.385], [6.042, 10.255, 11.779], [9.898, 0.512, 0.851], [12.769, 4.771, 4.271], [0.91, 6.758, 14.022], [3.241, 1.503, 12.258], [0.316, 10.569, 1.421], [1.087, 13.784, 7.423], [6.854, 11.204, 8.434], [2.828, 10.442, 8.653], [6.155, 2.254, 10.773], [3.856, 3.656, 14.776], [9.876, 7.413, 14.141], [12.185, 14.572, 7.025], [10.467, 11.118, 9.883], [2.397, 1.196, 4.59], [11.058, 7.841, 6.228], [6.758, 2.357, 1.555], [13.34, 9.153, 12.182], [6.775, 6.916, 0.017]]}}, "structure_relaxed_by_dft": {"cubic_cell_side_angstrom": 15.41, "positions_angstrom": {"In": [[13.218, 4.163, 11.401], [6.974, 14.157, 2.623], [5.282, 10.366, 14.832], [5.93, 10.106, 3.428], [4.519, 12.903, 9.305], [7.646, 14.061, 12.246], [1.55, 6.224, 8.417], [10.341, 1.514, 11.584], [3.459, 9.559, 11.549], [7.323, 13.096, 6.256]], "Sb": [[8.05, 6.194, 3.217], [2.065, 4.362, 12.793], [1.319, 5.39, 4.555], [10.454, 1.491, 4.226], [2.06, 14.241, 3.105], [13.487, 7.114, 8.313], [11.296, 12.967, 12.58], [14.947, 0.489, 12.684]], "Te": [[4.273, 6.186, 9.248], [13.356, 2.118, 3.968], [0.473, 8.058, 6.525], [8.834, 8.189, 9.014], [11.36, 5.273, 9.338], [15.261, 6.329, 10.687], [8.651, 3.487, 10.135], [1.318, 12.804, 11.977], [7.05, 0.206, 7.424], [14.728, 0.557, 6.18], [4.061, 6.878, 12.291], [9.331, 4.313, 1.514], [1.218, 3.871, 6.86], [15.29, 15.383, 1.67], [0.329, 5.709, 1.245], [10.374, 8.353, 1.717], [3.385, 8.921, 3.336], [4.335, 3.396, 8.983], [5.241, 12.731, 4.36], [5.573, 14.528, 0.244], [4.273, 15.145, 7.629], [3.669, 12.507, 0.247], [9.303, 4.979, 5.536], [8.996, 12.277, 13.934], [7.206, 1.149, 4.181], [11.114, 3.685, 13.493], [12.187, 15.227, 14.277], [12.487, 10.929, 14.467], [5.447, 9.582, 7.24], [12.736, 7.2, 13.64], [1.395, 0.513, 10.539], [13.398, 4.387, 7.514], [7.495, 10.175, 1.129], [9.205, 5.401, 12.369], [13.03, 7.926, 2.224], [14.312, 12.277, 10.668], [7.184, 5.652, 7.14], [0.947, 12.489, 5.068], [12.686, 10.564, 6.818], [9.443, 11.627, 5.124], [7.776, 9.177, 5.413], [11.208, 14.118, 4.449], [4.101, 7.703, 15.111], [5.202, 3.794, 6.241], [15.116, 10.239, 8.446], [1.697, 3.09, 2.899], [7.17, 7.718, 11.165], [1.7, 0.487, 14.825], [1.61, 10.4, 13.448], [6.268, 4.483, 13.996], [14.956, 3.177, 13.63], [9.743, 13.347, 2.011], [10.568, 1.708, 7.053], [14.218, 12.928, 0.329], [4.928, 13.333, 12.06], [9.567, 14.431, 10.218], [11.131, 9.109, 10.475], [13.714, 10.341, 3.474], [5.527, 4.708, 3.182], [7.924, 1.2, 13.392], [12.953, 1.493, 10.36], [4.136, 6.687, 4.852], [13.055, 4.744, 1.254], [6.177, 10.426, 12.032], [10.076, 0.322, 0.587], [13.032, 4.895, 4.112], [0.785, 6.746, 14.175], [3.247, 1.528, 12.402], [0.322, 11.026, 1.709], [0.975, 13.938, 7.429], [6.952, 11.496, 8.577], [2.95, 10.457, 8.912], [6.367, 2.221, 11.164], [3.813, 3.576, 14.988], [10.149, 7.894, 14.153], [12.23, 14.905, 7.276], [11.195, 11.481, 9.115], [2.283, 1.112, 4.848], [11.432, 8.186, 6.314], [7.174, 2.527, 1.635], [13.668, 9.649, 12.295], [6.781, 6.86, 0.009]]}}, "run_times": ["melt and quench on a learned NEP in LAMMPS, and an anneal on PET-MAD-S 1.6, 6 runs (100 atoms): 915 to 988 s each on 4 vCPUs (AMD EPYC).", "r²SCAN+rVV10 relaxation in VASP, 6 runs (100 atoms): 1,533 to 2,812 s each on 16 vCPUs (AMD EPYC, Intel Xeon).", "a step, with no result, 4 runs: 91 to 7,314 s each on 16 vCPUs (AMD EPYC, Intel Xeon).", "r²SCAN+rVV10 elastic constants in VASP, 6 runs (100 atoms): 875 to 1,810 s each on 16 vCPUs (AMD EPYC, Intel Xeon).", "HSE06 levels in VASP, 4 runs (100 atoms): 182 to 205 s each on 16 vCPUs (AMD EPYC, Intel Xeon).", "r²SCAN optical spectrum in VASP, 4 runs (100 atoms): 411 to 1,007 s each on 16 vCPUs (AMD EPYC, Intel Xeon)."]}